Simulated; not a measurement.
{"material": "amorphous In₇₅Si₂₅ oxide", "nominal_atomic_percent": {"In": 28.57, "O": 61.9, "Si": 9.52}, "how_its_cells_were_made": "The learned potential PET-MAD-S 1.6 cooled 6 melts of about 98 atoms (starting temperature 3500 to 4200 K) at 78 to 93 K/ps, with its pressure corrected to DFT's, to 45% of their starting temperature, and then to 300 K in a few ps. VASP, in r²SCAN+rVV10 without spin, then relaxed each glass's atoms and volume at 0 K. Springs kept the hot anions from pairing. So fast a quench leaves more disorder than a real glass has, and the composition may really crystallise or unmix.", "cell": "Number 4 of 6. One cell's values scatter about the glass's.", "atoms_in_the_cell": {"In": 28, "O": 60, "Si": 9}, "structure": {"method": "A learned potential's quench, last relaxed in r²SCAN+rVV10 by our DFT code.", "cubic_cell_side_angstrom": 10.777, "positions_angstrom": {"In": [[9.37, 4.44, 0.7], [7.84, 8.37, 6.85], [7.33, 7.1, 1.75], [9.97, 1.39, 0.89], [5.89, 10.64, 7.68], [9.23, 9.32, 2.76], [5.53, 4.54, 1.2], [1.75, 3.94, 1.48], [2.36, 8.67, 9.2], [2.51, 4.01, 4.62], [6.01, 9.96, 4.34], [5.59, 7.49, 9.18], [4.7, 3.64, 7.13], [7.44, 4.32, 5.83], [6.84, 1.34, 1.82], [2.81, 0.99, 6.94], [0.16, 3.56, 6.95], [4.57, 8.59, 1.87], [7.51, 9.75, 10.49], [0.22, 9.14, 6.0], [5.37, 6.58, 4.51], [8.62, 1.03, 5.15], [3.9, 8.69, 6.13], [3.77, 1.3, 2.21], [1.48, 1.43, 9.73], [7.46, 2.74, 9.31], [0.68, 6.69, 2.75], [0.98, 0.95, 3.97]], "O": [[2.84, 9.04, 0.76], [4.36, 8.92, 8.22], [8.53, 4.52, 9.55], [0.45, 3.03, 0.16], [6.72, 3.13, 7.37], [3.4, 4.64, 0.44], [10.16, 0.97, 9.46], [4.63, 1.42, 8.41], [7.57, 5.12, 1.45], [0.51, 2.99, 4.91], [1.61, 10.68, 5.64], [7.32, 10.38, 6.1], [10.73, 6.2, 0.64], [8.6, 3.12, 4.57], [9.64, 9.82, 7.53], [0.5, 8.78, 2.16], [5.44, 5.61, 10.02], [5.2, 10.61, 2.35], [5.39, 4.68, 5.42], [5.31, 6.42, 2.37], [3.3, 6.88, 9.66], [7.57, 6.06, 4.66], [2.32, 2.54, 2.99], [7.39, 6.44, 7.92], [5.98, 8.07, 5.92], [7.21, 0.81, 3.74], [8.51, 10.67, 1.27], [3.46, 2.64, 5.79], [10.13, 1.91, 3.01], [9.41, 7.6, 5.75], [9.41, 7.15, 3.11], [8.84, 8.03, 0.33], [5.33, 2.75, 2.22], [6.98, 9.02, 8.65], [1.11, 7.44, 4.73], [1.5, 5.15, 6.25], [10.01, 10.31, 4.43], [0.93, 0.23, 0.73], [2.24, 5.34, 3.01], [0.52, 8.53, 10.1], [10.51, 4.31, 2.46], [5.61, 3.04, 10.22], [7.8, 0.71, 8.68], [6.06, 8.3, 0.38], [2.32, 10.57, 2.81], [10.03, 5.15, 4.63], [3.51, 4.48, 8.5], [7.27, 8.69, 3.08], [4.52, 10.68, 6.01], [3.41, 1.59, 0.07], [1.54, 2.46, 7.92], [1.68, 7.92, 7.12], [2.17, 10.62, 8.58], [5.91, 0.52, 10.6], [4.4, 8.52, 3.95], [9.25, 4.77, 7.13], [9.81, 6.69, 8.98], [9.6, 1.66, 6.93], [3.49, 6.67, 5.75], [8.23, 2.52, 0.58]], "Si": [[8.72, 5.65, 8.4], [9.38, 0.54, 8.12], [10.05, 3.54, 3.87], [3.81, 5.36, 9.8], [1.88, 6.71, 5.99], [9.13, 6.48, 4.58], [4.83, 1.62, 10.05], [10.22, 7.42, 10.41], [1.62, 9.78, 1.54]]}}, "density": {"method": "The volume that VASP's r²SCAN+rVV10 gave after the learned potential's quench.", "known_error": "It was 4% from the measured density (root mean square) in 45 oxide glasses and dense films.", "g_per_cm3": 5.87}, "thermal_conductivity": {"method": "Calculated by the harmonic theory of Allen and Feldman, in r²SCAN+rVV10 without spin, by our plane-wave PAW DFT code. That relaxed the cell's atoms again at its volume, to 0.003 eV/Å, and found its force constants by perturbation theory, at 500 eV and Γ. They were interpolated to 4×4×4 wavevectors, with the long-ranged forces of the Born charges. A mode's diffusivity sums its couplings to the others by the heat flux, and we gave that sum's delta function a Gaussian's standard deviation of 1.2 meV, which is four spacings of the lower half of the modes. The modes have Bose–Einstein statistics, and the structure is frozen at every temperature. Anharmonicity, the long free paths of sound waves, any electrons' heat and a film's interfaces are left out.", "known_error": "It usually reads low, and it failed its check on films. For about 55 bulk oxide glasses at room temperature, it gave a median 0.8 of the measured value, and 0.65 to 1.1 for eight in ten. About a quarter of those were measured as diffusivities, which we multiplied by our own heat capacities. For 19 oxide and nitride films the median was 0.8 too, but that range was 0.5 to 1.6, and it predicted the changes between one laboratory's films no better than assuming none. In–Zn and In–Ga–Zn oxides read 0.45 to 0.75, and no oxide of Hf or Zr could be checked. Other temperatures are nearly unchecked, and the cold values can be much lower still, as Si₃N₄'s was at 100 K.", "at_300_k_w_per_m_k": 0.665, "along_x_y_and_z_at_300_k_w_per_m_k": [0.646, 0.737, 0.612], "by_temperature_w_per_m_k": {"100 K": 0.383, "150 K": 0.498, "200 K": 0.575, "250 K": 0.628, "300 K": 0.665, "400 K": 0.711, "500 K": 0.737, "600 K": 0.752}}, "dielectric_response": {"method": "Perturbation theory in r²SCAN+rVV10 by our DFT code, on a shifted 2×2×2 mesh, with the ions' part from the harmonic modes at Γ. One soft mode can dominate that part in a cell.", "known_error": "These weren't themselves checked against measurements. In 356 oxide cells both constants were a median 2% above those of a method in VASP, whose static constant erred by about 25% against measured oxides. That one was 1.6 to 1.8 times too high for five of nine films with much La or Zr, and only 0.4 to 0.6 of the four highest measured constants, those of Nb₂O₅, SrTa₂O₆, LaLuO₃ and a bismuth borate.", "electronic_dielectric_constant": 3.8, "static_dielectric_constant": 12.6, "mean_born_charges_e": {"In": 3.25, "O": -2.01, "Si": 3.29}}, "run_times": ["r²SCAN+rVV10 relaxation, perturbation theory with a field and Allen–Feldman sums in our DFT code (97 atoms): 423 s on 16 vCPUs (AMD EPYC)."]}